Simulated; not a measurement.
{"formula": "MnPS4", "space_group": "P-1", "property": "orbital make-up of the electronic states", "method": {"name": "r²SCAN+rVV10, with Löwdin's projections of the states", "program": "our DFT code", "known_error": "In our tests on 61 crystals, our DFT code and VASP agreed within 0.05 eV on a centre and 1 point on a share nine times in ten, but another choice of orbitals often changes a share by 10 to 60% of itself, and typically moves a centre by 0.1 eV, or by 0.3 for an early metal's d and 0.7 for a metal's p."}, "notes": ["Our DFT code projects the states on free atoms' orbitals, made orthogonal by Löwdin's method, and our own script averages over energy, so counts and shares are approximate.", "A shell's centre is the mean energy of the middle 80% of its filled states, over all its element's atoms, and its marks are the means around their 10% and 90% points. Its count includes its share of the bonds, so a formally empty shell has one too.", "Energies are from the valence-band top, and states are counted down to −12 eV, or −17 for P 3p and S 3p. A shell may have gaps between its marks, so its centre is a mean and needn't be a level. Weight in a distant band can pull a mark far out, and the centre too.", "The shares of the highest filled and the lowest empty state are means over any states that are degenerate with them. Those within 0.3 eV can differ, since a flatter band nearby can outweigh that state.", "The rest of the states lies in shells that aren't named, such as most elements' outer s, or in no orbital, as between the atoms. Most metals' empty p shells aren't projected on, so their neighbours' counts and shares take in part of that weight.", "The remaining notes are on the crystal's structure and ground state.", "Without a U, the gap in r²SCAN+rVV10 of a compound with moments on an open d shell can be several times too narrow.", "r²SCAN+rVV10 can choose the wrong magnetic order, or give one to a crystal that really has none."], "caution": "The crystal's structure or ground state is in some doubt; see the notes after the results.", "structure": {"cell": {"a": 6.412, "b": 6.075, "c": 6.863, "alpha": 90.13, "beta": 109.63, "gamma": 91.06}, "sites": [["Mn", "2i", 0.2479, 0.0144, 0.2405], ["P", "2i", 0.208, 0.8374, 0.7992], ["S", "2i", 0.0897, 0.3182, 0.3389], ["S", "2i", 0.1088, 0.1499, 0.8381], ["S", "2i", 0.3721, 0.7208, 0.0877], ["S", "2i", 0.4008, 0.7969, 0.6147]], "relaxed_in": "r²SCAN+rVV10", "starting_structure": "a calculated one from the Open Quantum Materials Database"}, "values": {"filled_shells": {"Mn 3d": {"electrons_per_atom": 5.3, "centre_eV": -3.03, "lower_mark_eV": -4.6, "upper_mark_eV": -1.1}, "P 3p": {"electrons_per_atom": 2.8, "centre_eV": null, "lower_mark_eV": null, "upper_mark_eV": -4.2}, "S 3p": {"electrons_per_atom": 4.5, "centre_eV": -2.99, "lower_mark_eV": -6.3, "upper_mark_eV": -0.8}}, "shares_within_0.3_eV_of_the_valence_band_top_percent": {"S 3p": 74, "Mn 3d": 22, "P 3p": 1, "the rest": 3}, "shares_within_0.3_eV_of_the_conduction_band_bottom_percent": {"S 3p": 54, "Mn 3d": 37, "P 3p": 2, "the rest": 7}, "shares_of_the_highest_filled_state_percent": {"S 3p": 75, "Mn 3d": 21, "P 3p": 1, "the rest": 3}, "shares_of_the_lowest_empty_state_percent": {"S 3p": 51, "Mn 3d": 39, "P 3p": 3, "the rest": 7}}, "ground_state": {"method": "r²SCAN+rVV10", "program": "our DFT code", "energy_above_hull_meV_per_atom": 11, "magnetic_order": "antiferromagnetic"}, "notes_on_the_results": {"notes": ["Part of P 3p lies far down, among the s bands, which pull its lower mark down to −13.6 eV, and can pull its centre too, which comes out at −8.21 eV, so neither is given as a value.", "The remaining notes are on the crystal's structure and ground state.", "The crystal's relaxation moved far from the starting structure."]}, "run_times": {"this_property": ["Our DFT code, r²SCAN+rVV10 single point with density of states (24 atoms, 75 k-points, 405-point k-mesh for the density of states, spin-polarised): 2.1 min on 16 vCPUs (AMD EPYC)."]}}